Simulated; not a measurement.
{"material": "amorphous SiO₂/largely crystalline HfO₂ with an oxide layer of 50% La and 50% Lu, at 3.6×10¹⁴ cations/cm²", "family": "thinner and thicker dipole layers between amorphous silica and largely crystalline hafnia", "design": {"dopant": "Lu", "codopant": "La", "share": 50, "cations": 4}, "added_cations_1e14_per_cm2": {"La": 1.81, "Lu": 1.81}, "method": "Learned potentials made this structure. NEP89 quenched the two films, and PET-MAD relaxed them, and then, with every mass set to 25 u, melted the middle of the stack at 5000 K, held it at 3200 K for 4.5 ps, cooled it to 1400 K in 9 ps and then to 100 K, and relaxed it. r²SCAN at 500 eV (PAW, Γ point, dipole correction) then relaxed it for up to 12 steps, towards 0.12 eV/Å. Atoms tagged 0 stayed where the potentials put them, and those tagged 2 moved as one body. The undoped stacks' and crystalline oxides' values were calculated beforehand in the DFT code, with the same PAW files. A threshold shift is the vacuum step of a blank, which is the same stack with a layer of HfO₂, less this stack's. The blank's layer has as many cations as this one. What HSE06 adds to the blank is taken from a blank with eight. No cell was tested for whether bonds still join the silica to the hafnia.", "check_against_measurements": "At this dose the method failed its check. With La, Al and Y, mean shifts from the blank were 0.165 V off, where predicting no shift gives 0.166, though the three came out in the measured order. From the stack with no layer, which wasn't the check's zero, they were 0.05 V off. The measured values were interpolated or scaled from other doses, and the other elements and quantities are unchecked at this one. Measured with La alone, in other stacks: −55 mV for each 10¹⁴/cm² (Suarez-Segovia et al., IEEE Electron Device Letters), and −0.35 V from a cap of unknown dose (Sato et al., VLSI Symposium 2008). No measured shift was compared for Lu.", "limits": "There is no silicon channel, gate metal or fixed charge, and the layer was put at the interface by hand. The potentials have no explicit long-range electrostatics. PET-MAD's energies favour large dipoles more than r²SCAN's do, so it probably exaggerates differences between layers. The slab's free faces can set its gap. The melt's height is fixed by an assumed volume for each oxide, which the added thickness mostly repeats.", "note": "This is one small glass. Its step scatters from glass to glass by 0.6 to 1.2 V, depending on the layer, so only the mean of many is a prediction. A state's shares are as the DFT code divides it among the atoms, and another division would give other shares.", "zero_of_the_shifts": "The blank only adds HfO₂ to HfO₂, which should shift nothing, yet its vacuum step lies 0.21 ± 0.05 V from that of the stack with no layer, for an unknown cause. So the zero of these shifts is unsure by about that much, and those from the blank were mostly more negative than the measured ones.", "threshold_shift_of_all_cells_V": {"mean": -0.319, "standard_error": 0.07, "cells": 128, "mean_from_the_stack_with_no_layer": -0.106}, "r2SCAN": {"vacuum_step_hafnia_less_silica_eV": -0.629, "slab_gap_eV": 4.084, "highest_filled_state_shares": {"Si": 0.0, "O": 0.95, "Hf": 0.05, "La": 0.0, "Lu": 0.0}, "lowest_empty_state_shares": {"Si": 0.0, "O": 0.37, "Hf": 0.56, "La": 0.06, "Lu": 0.0}, "threshold_shift_V": -0.709, "largest_force_left_eV_per_angstrom": 0.067, "dopants": {"La": {"effective_coordination_number": 4.86, "oxygen_bond_angstrom": 2.431, "share_of_its_oxygens_on_Si": 0.33, "share_of_its_oxygens_on_Hf": 1.0}, "Lu": {"effective_coordination_number": 4.44, "oxygen_bond_angstrom": 2.156, "share_of_its_oxygens_on_Si": 0.25, "share_of_its_oxygens_on_Hf": 0.75}}, "Si_O_Si_bridges": 40, "oxygens_on_one_Si": 16, "O_O_bonds": 0}, "structure_from_the_learned_potentials": {"cell_angstrom": [10.5, 10.5, 28.0], "elements": "Si O O O O Si Si O O O Si O Si O O Si Si O Si Si O O O O O O O Si O O Si O O O O O O O Si O Si Si O O Si O Si O O O O Si O O O O Si O O O Si O O Si O O Si O O Si Si Si O O O O Hf O O Hf Hf O O O O O Hf O O O O O Hf O O O Hf O O O O O O Hf O O Hf Hf Hf O O O O O Hf O O Hf Hf Hf O O Hf O O Hf O O O O Hf Hf O O Hf O Hf O Hf Hf O Hf Hf O La Lu O O O O O O La Lu", "tags": "1111101001001000110101010100110100111100100110101001001000011110010110111121112112111211121211222122111121221212211111122222212121221122221222221111111111", "positions_angstrom": [[6.32, 4.444, 11.234], [6.103, 5.921, 10.564], [1.428, 8.004, 11.005], [8.313, 2.175, 13.727], [9.833, 4.252, 12.825], [1.683, 9.349, 5.944], [9.107, 6.962, 9.627], [3.358, 4.165, 8.539], [4.925, 0.256, 5.701], [8.437, 8.361, 10.054], [9.61, 0.079, 6.128], [5.833, 0.377, 8.168], [4.113, 2.312, 11.43], [0.012, 7.313, 8.82], [5.95, 8.423, 5.372], [5.747, 9.278, 8.438], [8.039, 2.046, 10.053], [2.944, 2.524, 12.549], [7.364, 8.308, 6.216], [3.491, 0.69, 16.172], [2.105, 6.207, 7.787], [2.44, 4.912, 17.666], [8.967, 1.576, 5.95], [0.311, 1.898, 13.259], [4.511, 8.769, 7.492], [5.495, 8.558, 9.904], [7.072, 8.589, 7.799], [4.584, 9.181, 5.898], [9.214, 2.399, 11.128], [2.044, 10.215, 12.103], [1.116, 0.447, 8.249], [5.193, 1.355, 12.106], [8.209, 4.13, 6.64], [3.106, 8.949, 5.22], [7.463, 9.338, 12.356], [8.901, 6.503, 13.747], [4.704, 1.416, 16.874], [7.804, 0.45, 10.318], [8.014, 2.541, 6.872], [8.266, 6.064, 8.54], [8.391, 9.611, 11.103], [0.682, 6.831, 7.415], [0.907, 7.991, 6.337], [9.972, 9.772, 11.565], [4.967, 7.061, 10.321], [1.533, 2.036, 8.234], [9.498, 2.654, 12.738], [8.243, 2.182, 8.444], [2.016, 5.54, 10.597], [2.145, 10.183, 7.256], [6.48, 2.259, 6.464], [1.003, 9.568, 11.08], [10.131, 0.107, 7.685], [10.202, 5.732, 6.759], [4.85, 3.843, 11.71], [7.892, 6.78, 6.047], [8.597, 5.654, 6.991], [3.987, 2.076, 7.274], [8.492, 9.428, 5.808], [9.246, 6.099, 11.017], [3.429, 5.202, 16.408], [3.968, 6.5, 9.232], [6.898, 3.222, 10.333], [5.31, 1.259, 6.905], [0.48, 10.253, 5.25], [3.614, 2.034, 9.926], [3.064, 2.584, 8.472], [1.241, 10.33, 9.7], [3.985, 7.101, 11.674], [2.675, 5.5, 9.107], [2.313, 6.814, 11.627], [8.851, 5.499, 12.493], [8.232, 4.215, 16.011], [5.059, 5.271, 16.83], [1.97, 9.335, 20.966], [3.075, 6.676, 15.775], [8.788, 1.452, 18.619], [2.012, 0.998, 16.834], [8.969, 9.335, 20.964], [5.436, 1.634, 18.676], [0.265, 10.112, 16.874], [3.721, 9.009, 22.778], [1.004, 9.869, 14.924], [2.107, 6.687, 13.216], [0.163, 5.372, 19.217], [1.966, 1.362, 20.764], [1.782, 0.758, 13.672], [7.394, 6.473, 16.947], [4.021, 2.981, 19.029], [5.47, 4.083, 20.964], [3.74, 9.588, 16.208], [8.97, 4.087, 20.968], [3.706, 8.865, 18.025], [6.837, 0.15, 15.277], [3.719, 1.316, 22.718], [0.218, 6.568, 22.729], [3.721, 10.448, 21.248], [7.328, 4.813, 12.469], [7.22, 6.567, 22.724], [1.971, 4.087, 20.963], [3.92, 10.495, 19.097], [7.303, 5.245, 19.11], [7.102, 2.35, 17.669], [5.804, 6.438, 18.428], [0.222, 3.757, 22.778], [7.159, 0.307, 19.162], [5.469, 7.863, 22.354], [0.219, 10.45, 21.249], [4.29, 3.358, 13.99], [7.218, 3.757, 22.78], [9.711, 3.211, 18.294], [0.219, 9.011, 22.777], [8.967, 1.363, 20.768], [3.7, 6.916, 18.684], [1.511, 6.543, 18.41], [3.534, 1.278, 14.644], [6.028, 3.21, 14.943], [7.618, 2.022, 15.627], [6.626, 5.349, 15.315], [8.969, 7.863, 22.355], [8.971, 6.614, 20.77], [3.721, 6.567, 22.726], [5.469, 2.611, 22.354], [5.467, 1.362, 20.768], [0.219, 1.317, 22.721], [8.988, 5.02, 17.788], [7.218, 9.008, 22.779], [1.594, 8.519, 17.786], [5.467, 6.61, 20.771], [0.02, 0.302, 18.854], [8.97, 2.612, 22.354], [1.969, 7.864, 22.358], [9.236, 0.997, 16.625], [4.917, 5.301, 13.975], [0.22, 5.202, 21.255], [5.471, 9.333, 20.962], [3.72, 5.201, 21.253], [7.22, 1.316, 22.725], [4.144, 7.244, 14.052], [7.22, 5.199, 21.252], [1.968, 6.614, 20.773], [1.97, 2.612, 22.35], [7.221, 10.45, 21.251], [3.719, 3.758, 22.778], [1.884, 2.642, 18.652], [7.203, 8.673, 16.225], [6.072, 7.348, 14.901], [9.382, 8.734, 16.33], [3.113, 3.954, 15.434], [5.755, 8.352, 17.861], [0.025, 6.187, 16.913], [4.34, 9.064, 13.557], [0.244, 7.325, 14.924], [5.938, 10.319, 13.313]]}, "structure_after_r2SCAN": {"cell_angstrom": [10.5, 10.5, 28.0], "elements": "Si O O O O Si Si O O O Si O Si O O Si Si O Si Si O O O O O O O Si O O Si O O O O O O O Si O Si Si O O Si O Si O O O O Si O O O O Si O O O Si O O Si O O Si O O Si Si Si O O O O Hf O O Hf Hf O O O O O Hf O O O O O Hf O O O Hf O O O O O O Hf O O Hf Hf Hf O O O O O Hf O O Hf Hf Hf O O Hf O O Hf O O O O Hf Hf O O Hf O Hf O Hf Hf O Hf Hf O La Lu O O O O O O La Lu", "tags": "1111101001001000110101010100110100111100100110101001001000011110010110111121112112111211121211222122111121221212211111122222212121221122221222221111111111", "positions_angstrom": [[6.381, 4.485, 11.14], [6.167, 5.976, 10.512], [1.487, 8.043, 10.966], [8.467, 2.286, 13.604], [9.946, 4.372, 12.75], [1.683, 9.349, 5.944], [9.094, 7.01, 9.61], [3.358, 4.165, 8.539], [4.925, 0.256, 5.701], [8.446, 8.425, 10.018], [9.61, 0.079, 6.128], [5.833, 0.377, 8.168], [4.204, 2.343, 11.355], [0.012, 7.313, 8.82], [5.95, 8.423, 5.372], [5.747, 9.278, 8.438], [8.123, 2.091, 10.053], [3.069, 2.597, 12.482], [7.364, 8.308, 6.216], [3.695, 0.893, 16.018], [2.105, 6.207, 7.787], [2.567, 5.103, 17.538], [8.967, 1.576, 5.95], [0.482, 2.011, 13.153], [4.511, 8.769, 7.492], [5.497, 8.575, 9.896], [7.072, 8.589, 7.799], [4.584, 9.181, 5.898], [9.355, 2.511, 11.032], [2.088, 10.294, 12.044], [1.116, 0.447, 8.249], [5.332, 1.386, 11.918], [8.209, 4.13, 6.64], [3.106, 8.949, 5.22], [7.491, 9.36, 12.362], [8.696, 6.459, 13.784], [4.843, 1.715, 16.716], [7.912, 0.508, 10.369], [8.014, 2.541, 6.872], [8.266, 6.064, 8.54], [8.432, 9.636, 11.12], [0.682, 6.831, 7.415], [0.907, 7.991, 6.337], [10.012, 9.73, 11.605], [4.984, 7.071, 10.29], [1.533, 2.036, 8.234], [9.663, 2.759, 12.642], [8.243, 2.182, 8.444], [2.028, 5.564, 10.596], [2.145, 10.183, 7.256], [6.48, 2.259, 6.464], [1.037, 9.592, 11.08], [10.131, 0.107, 7.685], [10.202, 5.732, 6.759], [4.909, 3.9, 11.59], [7.892, 6.78, 6.047], [8.597, 5.654, 6.991], [3.987, 2.076, 7.274], [8.492, 9.428, 5.808], [9.255, 6.212, 11.035], [3.581, 5.381, 16.298], [3.996, 6.478, 9.208], [6.976, 3.262, 10.274], [5.31, 1.259, 6.905], [0.48, 10.253, 5.25], [3.63, 2.016, 9.892], [3.064, 2.584, 8.472], [1.217, 10.334, 9.688], [4.012, 7.122, 11.635], [2.675, 5.5, 9.107], [2.345, 6.846, 11.609], [8.856, 5.528, 12.462], [8.384, 4.413, 15.843], [5.201, 5.475, 16.665], [2.113, 9.64, 20.783], [3.182, 6.856, 15.686], [8.954, 1.731, 18.451], [2.167, 1.208, 16.558], [9.112, 9.64, 20.782], [5.599, 1.927, 18.508], [0.406, 10.328, 16.737], [3.864, 9.314, 22.596], [1.125, 9.964, 14.798], [2.122, 6.755, 13.189], [0.256, 5.711, 19.026], [2.109, 1.668, 20.582], [1.963, 0.879, 13.592], [7.554, 6.697, 16.724], [4.179, 3.257, 18.86], [5.612, 4.389, 20.782], [3.978, 9.799, 16.115], [9.113, 4.392, 20.785], [3.865, 9.093, 17.928], [6.924, 0.364, 15.178], [3.862, 1.621, 22.536], [0.361, 6.873, 22.546], [3.864, 10.753, 21.065], [7.385, 4.786, 12.383], [7.363, 6.872, 22.541], [2.114, 4.392, 20.78], [4.051, 10.782, 18.912], [7.462, 5.496, 18.921], [7.269, 2.638, 17.521], [5.938, 6.63, 18.23], [0.365, 4.062, 22.595], [7.31, 0.583, 18.972], [5.612, 8.168, 22.172], [0.362, 10.755, 21.066], [4.446, 3.564, 13.874], [7.361, 4.062, 22.597], [9.898, 3.472, 18.115], [0.362, 9.316, 22.595], [9.11, 1.668, 20.585], [3.844, 7.117, 18.526], [1.658, 6.782, 18.199], [3.797, 1.382, 14.465], [6.194, 3.421, 14.756], [7.738, 2.231, 15.485], [6.891, 5.614, 15.043], [9.112, 8.168, 22.172], [9.114, 6.92, 20.588], [3.864, 6.872, 22.544], [5.612, 2.917, 22.171], [5.61, 1.667, 20.585], [0.362, 1.622, 22.538], [9.14, 5.264, 17.611], [7.361, 9.313, 22.596], [1.755, 8.777, 17.646], [5.61, 6.915, 20.588], [0.204, 0.594, 18.691], [9.112, 2.917, 22.171], [2.112, 8.169, 22.176], [9.383, 1.225, 16.469], [5.073, 5.51, 13.801], [0.363, 5.507, 21.073], [5.613, 9.639, 20.78], [3.863, 5.506, 21.07], [7.363, 1.621, 22.542], [4.241, 7.412, 13.985], [7.363, 5.504, 21.07], [2.111, 6.92, 20.591], [2.113, 2.917, 22.168], [7.364, 10.755, 21.068], [3.862, 4.063, 22.596], [2.058, 2.841, 18.452], [7.315, 8.915, 16.139], [6.139, 7.638, 14.777], [9.509, 8.966, 16.226], [3.269, 4.137, 15.308], [5.899, 8.563, 17.754], [0.184, 6.408, 16.682], [4.281, 9.212, 13.382], [0.274, 7.553, 14.753], [5.941, 10.419, 13.276]]}, "run_times": ["melt and quench of 2 cells with the learned potential PET-MAD, 64 runs (154 atoms): 2,233 to 4,545 s each on 4 vCPUs (AMD EPYC, Intel Xeon).", "r²SCAN relaxation, 128 runs (154 atoms): 103 to 852 s each on 16 vCPUs (AMD EPYC, Intel Xeon).", "HSE06 single point, 4 runs (154 atoms): 422 to 694 s each on 16 vCPUs (AMD EPYC)."]}